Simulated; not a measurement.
{"formula": "MgZn2IrO6", "space_group": "R3", "property": "effective masses", "method": {"name": "r²SCAN without spin–orbit coupling or phonons, as the bare bands' conductivity masses, averaged over each edge's carriers at 300 K", "program": "The DFT code and BoltzTraP2 26.3.1", "known_error": "We have no test on magnets, whose masses depend strongly on the functional."}, "notes": ["A carrier's mass is the harmonic mean over directions.", "The distance to the next band is the least at one k-point, among the states within 0.1 eV of the edge.", "The masses are averaged over magnetic domains.", "Spin–orbit coupling on its heavy atoms can change the masses markedly.", "The moments are held in their order, which a real crystal may have lost at 300 K. Another order, even of nearly the same energy, can halve or double a heavy mass.", "The remaining notes are on the crystal's structure and ground state.", "With spin–orbit coupling a gap in r²SCAN is usually too narrow, so it needn't be nearer the real one than the gap without.", "The magnetic orders were compared without spin–orbit coupling, which is strong on Ir, and can change which is lowest.", "r²SCAN can choose the wrong magnetic order, or give one to a crystal that really has none."], "caution": "Some of these results are doubtful; see the notes after them.", "structure": {"cell": {"a": 5.157, "c": 13.647}, "sites": [["Mg", "3a", 0, 0, 0], ["Zn", "3a", 0, 0, 0.2212], ["Zn", "3a", 0, 0, 0.718], ["Ir", "3a", 0, 0, 0.5046], ["O", "9b", 0.0148, 0.7121, 0.5932], ["O", "9b", 0.0348, 0.3361, 0.0973]], "relaxed_in": "r²SCAN", "starting_structure": "a calculated one from the Alexandria database"}, "values": {"electron_mass_mₑ": 1.5, "electron_masses_by_direction_mₑ": {"in the ab plane": 1.5, "along c": 1.6}, "electron_density_of_states_mass_mₑ": 2.8, "effective_density_of_conduction_states_at_300_K_per_cm3": 1.2e+20, "distance_to_the_next_conduction_band_of_its_spin_eV": 0.24, "hole_mass_mₑ": 2.5, "hole_masses_by_direction_mₑ": {"in the ab plane": 2.6, "along c": 2.3}, "hole_density_of_states_mass_mₑ": 3.7, "effective_density_of_valence_states_at_300_K_per_cm3": 1.8e+20, "distance_to_the_next_valence_band_of_its_spin_eV": 0.12}, "ground_state": {"method": "r²SCAN", "program": "dft", "energy_above_hull_meV_per_atom": 53, "magnetic_order": "antiferromagnetic", "kind_of_order_is_decided_in_this_method": false}, "notes_on_the_results": {"notes": ["The gap of these bands, 0.42 eV, is well under HSE06's, 1.57, but HSE06 can overstate the gaps of such compounds, so either may be the nearer.", "The real crystal may be a metal, without these band edges.", "The magnetic cell is twice as large as the crystal's primitive cell. That folds the bands, so the next band can be the same one, brought from another wavevector.", "The remaining notes are on the crystal's structure and ground state.", "The magnetic order is undecided, since the states that were compared may fill their orbitals differently.", "Without a U, the gap in r²SCAN of a compound with moments on an open d shell can be several times too narrow."]}, "run_times": {"this_property": ["r²SCAN single point with band energies, 5 runs (20 atoms, 192 k-points, spin-polarised): from 62 s (bands at 132 k-points) to 2.4 min (bands at 302 k-points) on 16 vCPUs (Intel Xeon), summing to 8.8 min.", "BoltzTraP2, band interpolation and Boltzmann transport (20 atoms, 12 bands, 658 irreducible k-points): 19 s on 4 vCPUs (AMD EPYC).", "Together these used 2.4 vCPU-hours."]}}